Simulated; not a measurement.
{"formula": "Gd2HfO5", "space_group": "Cmcm", "property": "lattice thermal conductivity", "of": {"temperature_K": 300}, "method": {"name": "the phonons' Boltzmann equation with three-phonon, four-phonon and isotope scattering but none by spins, and wave-like tunnelling between branches, on forces from r²SCAN", "program": "The DFT code, phono3py 4.13 and FourPhonon 1.3, with our own scripts for the force constants", "known_error": "In our test of r²SCAN near 300 K on 44 crystals that are bonded in three dimensions, it lay typically 13% above single crystals' measured values and 50% above polycrystals', and one in ten was off by a factor of 2. None of those was a metal or a magnet, or held hydrogen."}, "notes": ["The crystal is taken as perfectly ordered, and any mixing of its elements on one kind of site, as in a solid solution, would usually lower the conductivity, and greatly if their masses differ widely.", "The conductivity is a mean over directions, for the perfect lattice as it is at 0 K, whether or not that survives to this temperature.", "The force constants were fitted to the forces in 86 randomly displaced supercells, with Born charges found by perturbation theory with PBEsol, on the crystal as relaxed in that.", "The forces are those of the antiferromagnetic state that was calculated, at 0 K. Heat that the spins carry is left out, and so is their scattering of phonons. That scattering would lower the lattice's part, above all where the spins are disordered. In our test at 300 K, MnF₂, MnO and MnTe, and NiO and Fe₂O₃ with a U, came out at 0.7 to 1.4 times their measured conductivities, but Cr₂O₃ at 3.4 times.", "The strongest bonds set the cubic forces' share, which says little of a loosely held atom.", "The carriers' medians are weighted by the heat that each mode carries, and that of the free path needn't be the product of the other two. These medians follow whichever modes still carry the heat, so more scattering can raise them.", "Branches are counted from the lowest at each wavevector.", "The phonons' mesh has 550 wavevectors, and a listed mode's share of the heat is that of all its equivalent wavevectors together. The modes nearest Γ also stand for the longer waves that the mesh misses, so their shares, and those of the lowest frequencies, depend on the mesh.", "Tunnelling between branches is in the conductivity, and is left out of the shares of the heat and of the medians.", "The heat capacity and the diffusivity too are the vibrations' alone.", "Wavevectors q are in the reciprocal axes of the conventional cell. After ≡ comes the shortest equivalent one.", "The values leave out spin–orbit coupling.", "The remaining notes are on the crystal's structure and ground state.", "The gap in r²SCAN is typically 20 to 30% too narrow, by our tests.", "r²SCAN can choose the wrong magnetic order, or give one to a crystal that really has none."], "caution": "The crystal's structure or ground state is in some doubt; see the notes after the results.", "structure": {"cell": {"a": 4.117, "b": 11.4, "c": 10.922}, "sites": [["Gd", "8f", 0, 0.1392, 0.0676], ["Hf", "4c", 0, 0.8252, 0.25], ["O", "4c", 0, 0.2706, 0.25], ["O", "8f", 0, 0.0491, 0.6195], ["O", "8f", 0, 0.288, 0.5901]], "relaxed_in": "r²SCAN", "starting_structure": "a calculated one from the Materials Project"}, "values": {"conductivity_W_per_m_K": 9.1, "conductivity_by_axis_W_per_m_K": {"a": 9.8, "b": 6.6, "c": 11}, "isotopically_pure_conductivity_W_per_m_K": 9.2, "conductivity_in_100_nm_grains_W_per_m_K": 5.7, "conductivity_by_axis_within_one_100_nm_grain_W_per_m_K": {"a": 6.6, "b": 3.8, "c": 6.7}, "frequency_below_which_heat_is_carried_in_100_nm_grains_cm-1": {"50%": 77, "90%": 211}, "percent_of_heat_by_the_lowest_three_branches_in_100_nm_grains": 49, "lattice_thermal_diffusivity_mm2_per_s": 4.4, "isochoric_heat_capacity_MJ_per_m3_K": 2.09, "heat_carriers": {"median_free_path_nm": 51, "median_speed_km_per_s": 2.6, "median_lifetime_ps": 17, "percent_of_heat_capacity_that_carries_half_the_heat": 1.4}, "frequency_below_which_heat_is_carried_cm-1": {"50%": 55, "90%": 165}, "percent_of_heat_by_frequency_cm-1": {"0 to 50": 45, "50 to 100": 31, "100 to 150": 11, "150 to 200": 5, "200 to 250": 1, "250 to 300": 1, "over 300": 5}, "percent_of_heat_by_branch": {"1": 25, "2": 24, "3": 16, "4": 5, "5": 5, "6": 1, "7 to 48": 22}, "modes_that_carry_the_most_heat": [{"branch": 2, "at": "q = (0, 1/5, 1/5)", "equivalent_wavevectors": 4, "frequency_cm-1": 27, "speed_km_per_s": 3.1, "lifetime_ps": 180, "percent_of_heat": 3.6}, {"branch": 2, "at": "q = (0, 0, 1/5)", "equivalent_wavevectors": 2, "frequency_cm-1": 17, "speed_km_per_s": 2.8, "lifetime_ps": 300, "percent_of_heat": 2.6}, {"branch": 1, "at": "q = (0, 1/5, 1/5)", "equivalent_wavevectors": 4, "frequency_cm-1": 19, "speed_km_per_s": 2.6, "lifetime_ps": 170, "percent_of_heat": 2.3}, {"branch": 2, "at": "q = (1/11, 0, 0)", "equivalent_wavevectors": 2, "frequency_cm-1": 20, "speed_km_per_s": 2.7, "lifetime_ps": 200, "percent_of_heat": 2.1}, {"branch": 3, "at": "q = (0, 1/5, 0)", "equivalent_wavevectors": 2, "frequency_cm-1": 35, "speed_km_per_s": 5.9, "lifetime_ps": 50, "percent_of_heat": 1.9}, {"branch": 1, "at": "q = (1/11, 1/5, 1/5)", "equivalent_wavevectors": 8, "frequency_cm-1": 31, "speed_km_per_s": 2.9, "lifetime_ps": 56, "percent_of_heat": 1.8}, {"branch": 3, "at": "q = (1/11, 1/5, 1/5)", "equivalent_wavevectors": 8, "frequency_cm-1": 58, "speed_km_per_s": 4.9, "lifetime_ps": 16, "percent_of_heat": 1.4}, {"branch": 2, "at": "q = (1/11, 1/5, 1/5)", "equivalent_wavevectors": 8, "frequency_cm-1": 32, "speed_km_per_s": 2.8, "lifetime_ps": 47, "percent_of_heat": 1.4}], "heat_capacity_weighted_anharmonic_linewidth_percent_of_frequency": 1.9, "cubic_forces_at_classical_thermal_displacements_percent_of_harmonic": 14, "four_phonon_percent_of_heat_carrying_phonons_scattering": 6, "tunnelling_percent_of_conductivity": 4}, "ground_state": {"method": "r²SCAN", "program": "dft", "energy_above_hull_meV_per_atom": 55, "magnetic_order": "antiferromagnetic"}, "notes_on_the_results": {"notes": ["The conductivity would be 7% higher without four-phonon scattering, and 1% lower in the relaxation-time approximation.", "Our own correction for the longest sound waves, which phono3py's mesh samples poorly, gives 11% of the conductivity.", "The grains' walls are taken to scatter every phonon. The conductivity in grains includes 0.35 W/(m K) of tunnelling, which was calculated again with the walls' scattering added to the modes' widths. The values by axis within one grain include tunnelling.", "Tunnelling isn't calculated again for the mean values without four-phonon scattering and with one isotope of each element, but is held at 0.34 W/(m K).", "By the fitted force constants, the lowest optical mode at Γ is 67 cm⁻¹, moving the atoms mostly along a, with 74% of its kinetic energy on Hf and 16% on Gd; and the lowest mode of the waves that double the cell, at the zone-boundary point q = (1, 0, 0) ≡ (0, 1, 0), is 24 cm⁻¹, moving the atoms mostly along a, with 55% of its kinetic energy on Gd, 33% on Hf and 12% on O. Under 40 cm⁻¹ the fit can be off by tens of cm⁻¹, and can hide a weak instability. A mode can be low because its atoms are heavy, so these shares needn't show which atom is held most loosely.", "A separate calculation of its harmonic spectrum, by frozen waves, found no imaginary mode at its own wavevectors.", "The remaining notes are on the crystal's structure and ground state.", "Another structure of this formula, one from the Materials Project in space group Pnma, lies 6 meV per atom below the crystal."]}, "run_times": {"this_property": ["Drawing of randomly displaced supercells: 1 s on 4 vCPUs (Intel Xeon).", "r²SCAN single point, 88 runs (spin-polarised): from 9 s (48 atoms, 4 k-points) to 64 s (80 atoms, 2×2×2 k-mesh) on 16 vCPUs (AMD EPYC), summing to 39 min.", "r²SCAN single point, 2 runs (48 atoms, 2 k-points, spin-polarised): 28 to 30 s each on 4 vCPUs (AMD EPYC).", "PBEsol single point, 2 runs (16 atoms, spin-polarised): 25 s (48 k-points) and 54 s (180 k-points) on 4 vCPUs (AMD EPYC).", "PBEsol relaxation (16 atoms, 48 k-points, spin-polarised, 6 steps): 14 s on 16 vCPUs (AMD EPYC).", "PBEsol single point with band energies, 2 runs (16 atoms, 180 k-points, spin-polarised): 22 s (bands at 13 k-points) and 35 s (bands at 67 k-points) on 16 vCPUs (AMD EPYC).", "PBEsol DFPT permittivity and Born charges with their ground state (16 atoms, 48 k-points, further k-points of its own for the field's response, spin-polarised): 41 s on 16 vCPUs (AMD EPYC).", "phono3py and FourPhonon, phonon Boltzmann transport with three-phonon scattering and randomly sampled four-phonon processes, after a fit of force constants to given forces (16 atoms, 550 three-phonon q-points): 5.5 min on 16 vCPUs (AMD EPYC).", "Together these used 12 vCPU-hours."]}}